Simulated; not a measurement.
{"formula": "Ba3Fe2Sn7", "space_group": "Cmmm", "property": "orbital make-up of the electronic states", "method": {"name": "r²SCAN, with Löwdin's projections of the states", "program": "our DFT code", "known_error": "In our tests on 61 crystals, our DFT code and VASP agreed within 0.05 eV on a centre and 1 point on a share nine times in ten, but another choice of orbitals often changes a share by 10 to 60% of itself, and typically moves a centre by 0.1 eV, or by 0.3 for an early metal's d and 0.7 for a metal's p."}, "notes": ["Our DFT code projects the states on free atoms' orbitals, made orthogonal by Löwdin's method, and our own script averages over energy, so counts and shares are approximate.", "A shell's centre is the mean energy of the middle 80% of its filled states, over all its element's atoms, and its marks are the means around their 10% and 90% points. Its count includes its share of the bonds, so a formally empty shell has one too.", "Energies are from the Fermi level, and states are counted down to −12 eV, or −17 for Ba 5p, Sn 5s and Sn 5p. A shell may have gaps between its marks, so its centre is a mean and needn't be a level. Weight in a distant band can pull a mark far out, and the centre too.", "Densities of states are of both spins, and are converged to about 5%, except beside narrow peaks and in dips. Those at the Fermi level are averaged over about 0.1 eV, so beside a steep edge they take in its tail.", "The rest of the states lies in shells that aren't named, such as most elements' outer s, or in no orbital, as between the atoms. Most metals' empty p shells aren't projected on, so their neighbours' counts and shares take in part of that weight.", "The empty d shell of Ba is projected on for the shares, and not for the counts.", "The d shell of Ba is wide enough to take in part of the neighbours' states, so its weight at the Fermi level can be too high.", "These states are calculated without spin–orbit coupling, which would split Ba 5p and Sn 5p.", "The remaining notes are on the crystal's structure and ground state.", "r²SCAN puts the magnetic metals Cr, Fe and Co too low in energy beside many of their compounds, so one that has been made can seem unstable, most of all where that element is among its competing phases. r²SCAN puts grey tin, the reference for Sn, about 0.1 eV per atom too far below white tin, the metal (against the real difference in Mehl et al., arXiv:2010.07168). So a metal's formation energy can be about 0.1 eV too high for each Sn atom, as our fit to measured intermetallics also finds, with a wide scatter. That changes its energy above the hull only where elemental Sn is a competing phase.", "r²SCAN can give a metal moments that are too large, or that the real one lacks, and can choose the wrong order."], "caution": "The crystal's structure or ground state is in some doubt; see the notes after the results.", "values": {"filled_shells": {"Ba 5p": {"electrons_per_atom": 6.0, "centre_eV": -13.54, "lower_mark_eV": -13.8, "upper_mark_eV": -12.6}, "Fe 3d": {"electrons_per_atom": 6.7, "centre_eV": -2.9, "lower_mark_eV": -4.0, "upper_mark_eV": -0.7}, "Sn 5s": {"electrons_per_atom": 1.6, "centre_eV": -7.1, "lower_mark_eV": -8.8, "upper_mark_eV": -3.6}, "Sn 5p": {"electrons_per_atom": 3.0, "centre_eV": -2.19, "lower_mark_eV": -6.3, "upper_mark_eV": -0.6}}, "states_at_the_fermi_level_per_eV_per_atom": 0.55, "mean_states_per_eV_per_atom_in_ranges_from_the_fermi_level": {"−1.5 to 0 eV": 0.67, "−0.3 to 0 eV": 0.51, "0 to 0.3 eV": 0.56, "0 to 1.5 eV": 0.6}, "shares_at_the_fermi_level_percent": {"Sn 5p": 44, "Fe 3d": 28, "Ba 5d": 16, "Sn 5s": 6, "the rest": 5}, "states_at_the_fermi_level_per_eV_per_atom_of_its_element": {"Ba 5d": 0.36, "Fe 3d": 0.93, "Sn 5s": 0.061, "Sn 5p": 0.42}}, "structure": {"cell": {"a": 4.828, "b": 28.832, "c": 4.983}, "sites": [["Ba", "2a", 0, 0, 0], ["Ba", "4j", 0, 0.3159, 0.5], ["Fe", "4i", 0, 0.1268, 0], ["Sn", "2c", 0.5, 0, 0.5], ["Sn", "4i", 0, 0.2196, 0], ["Sn", "4i", 0, 0.411, 0], ["Sn", "4j", 0, 0.0875, 0.5]], "relaxed_in": "r²SCAN", "starting_structure": "a guess, made by putting other elements into a known structure and scaling its cell"}, "ground_state": {"method": "r²SCAN", "program": "our DFT code", "energy_above_hull_meV_per_atom": 192, "magnetic_order": "antiferromagnetic"}, "notes_on_the_results": {"notes": ["Within 1.5 eV of the Fermi level the density of states, per eV and atom and averaged over about 0.1 eV, is highest (0.82) at −0.90 eV. Within 1.5 eV of the Fermi level it is lowest (0.49) at −0.20 eV.", "The remaining notes are on the crystal's structure and ground state.", "In its magnetic order, a distortion strains the crystal by up to 0.3% and shifts atoms by up to 0.04 Å, which is averaged out in the structure that is given."]}, "run_times": {"this_property": ["Our DFT code, r²SCAN single point with density of states, 2 runs (24 atoms, 84 k-points, 455-point k-mesh for the density of states, spin-polarised): 3.1 to 3.5 min each on 16 vCPUs (AMD EPYC).", "Of these, the runs added for the analysis of the shells (methods run: r²SCAN) used 55 vCPU-minutes.", "Of these, the runs added for the analysis of the Fermi level (methods run: r²SCAN) used 49 vCPU-minutes.", "A calculation may also rest on runs that weren't added for it."]}}